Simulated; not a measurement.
{"formula": "CoIrCuSi", "space_group": "F-43m", "property": "plasma frequency and Fermi velocity", "method": {"name": "r²SCAN", "program": "The DFT code and BoltzTraP2 26.3.1", "known_error": "In our tests on 28 metals, its plasma frequencies missed the measured ones by 13% in the median and were mostly too high, most of all in the magnets Fe and FeSn, at 1.7 and 2.6 times the measured."}, "notes": ["BoltzTraP2 interpolated the bands from 213 irreducible k-points. The sums over the Fermi surface are at 300 K, without spin–orbit coupling, averaged over magnetic domains. The plasma frequency is Drude's, unscreened. All electrons are taken to have one mean free path λ, which isn't calculated. Correlations that make electrons heavier are left out.", "These are the figures of the magnetic order that is given, and can change much with that order.", "The remaining notes are on the crystal's structure and ground state.", "r²SCAN puts the magnetic metals Cr, Fe and Co too low in energy beside many of their compounds, so one that has been made can seem unstable, most of all where that element is among its competing phases.", "r²SCAN can give a metal moments that are too large, or that the real one lacks, and can choose the wrong order."], "values": {"plasma_frequency_eV": 4.97, "rms_fermi_velocity_1e5_m_per_s": 6.56, "resistivity_times_mean_free_path_1e-16_ohm_m2": 13.4}, "structure": {"cell": {"a": 5.76}, "sites": [["Co", "4a", 0, 0, 0], ["Ir", "4b", 0.5, 0.5, 0.5], ["Cu", "4c", 0.25, 0.25, 0.25], ["Si", "4d", 0.75, 0.75, 0.75]], "relaxed_in": "r²SCAN", "starting_structure": "a calculated one from the Open Quantum Materials Database"}, "ground_state": {"method": "r²SCAN", "program": "dft", "energy_above_hull_meV_per_atom": 89, "magnetic_order": "antiferromagnetic"}, "notes_on_the_results": {"notes": ["On their own k-mesh, these sums have 0.26 states per eV and atom at the Fermi level."]}, "run_times": {"this_property": ["r²SCAN single point with band energies, 3 runs (8 atoms, 864 k-points, spin-polarised): from 19 s (bands at 320 k-points) to 25 s (bands at 213 k-points) on 16 vCPUs, summing to 65 s.", "BoltzTraP2, band interpolation and Boltzmann transport, 2 runs (8 atoms, 12 bands): 12 s (98 irreducible k-points) and 14 s (213 irreducible k-points) on 4 vCPUs (AMD EPYC).", "Together these used 19 vCPU-minutes."]}}